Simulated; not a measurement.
{"formula": "La2MnNi4Ge3", "space_group": "P-4m2", "property": "Bader charges", "method": {"name": "r²SCAN, with Bader's analysis of the density", "program": "our DFT code", "known_error": "In our tests on over 100 crystals, our DFT code's and VASP's mean charges of an element differed by 0.01 e in the median, and by about 0.3 e at most, in perchlorates, where our DFT code's match a calculation with all the electrons."}, "notes": ["Sites are numbered by element in the order of the structure's list, and are given only where an element's atoms differ by 0.05 e or more.", "A Bader charge is not an oxidation state: in a salt it's usually smaller, and in an alloy it also counts how the atoms share the space.", "Our own script averages the atoms' charges, and gives any maximum of the density on a bond between two like atoms of a non-metal or metalloid to those atoms.", "Electrons between the atoms, as in an electride, count as an atom's unless the density has a maximum there.", "The remaining notes are on the crystal's structure and ground state.", "r²SCAN can give a metal moments that are too large, or that the real one lacks, and can choose the wrong order."], "values": {"mean_charges_e": {"La": 1.51, "Mn": 0.48, "Ni": -0.51, "Ge": -0.48}, "charges_of_unlike_sites_e": {"Ni1": -0.33, "Ni2": -0.33, "Ni3": -0.7, "Ge1": -0.52, "Ge2": -0.46}, "mean_basin_volumes_Å3": {"La": 20.6, "Mn": 13.7, "Ni": 15.2, "Ge": 18.4}}, "structure": {"cell": {"a": 4.181, "c": 9.784}, "sites": [["La", "2g", 0, 0.5, 0.2553], ["Mn", "1a", 0, 0, 0], ["Ni", "1c", 0.5, 0.5, 0.5], ["Ni", "1d", 0, 0, 0.5], ["Ni", "2g", 0, 0.5, 0.8716], ["Ge", "1b", 0.5, 0.5, 0], ["Ge", "2g", 0, 0.5, 0.6233]], "relaxed_in": "r²SCAN", "starting_structure": "a calculated one from the Alexandria database"}, "ground_state": {"method": "r²SCAN", "program": "our DFT code", "energy_above_hull_meV_per_atom": 32, "magnetic_order": "antiferromagnetic"}, "run_times": {"this_property": ["Our DFT code, r²SCAN single point with Bader charges (20 atoms, 288 k-points, spin-polarised): 2.2 min on 16 vCPUs (Intel Xeon)."]}}